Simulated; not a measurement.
{"formula": "MgTaV2O6", "space_group": "P1", "property": "lattice thermal conductivity", "of": {"temperature_K": 600}, "method": {"name": "the phonons' Boltzmann equation with three-phonon, four-phonon and isotope scattering but none by spins, and wave-like tunnelling between branches, on forces from r²SCAN+U", "program": "The DFT code, phono3py 4.13 and FourPhonon 1.3, with our own scripts for the force constants", "known_error": "Our test against measurement left out runs that failed such a check."}, "notes": ["Ta and V are ordered here on sites with like surroundings, over which a real sample may mix them at random. The conductivity is the ordered model's. Scattering by disorder is left out, so the disordered alloy's may be several times lower, above all where it mixes unlike masses.", "The forces are those of the antiferromagnetic state that was calculated, at 0 K. Heat that the spins carry is left out, and so is their scattering of phonons. That scattering would lower the lattice's part, above all where the spins are disordered. In our test at 300 K, MnF₂, MnO and MnTe, and NiO and Fe₂O₃ with a U, came out at 0.7 to 1.4 times their measured conductivities, but Cr₂O₃ at 3.4 times.", "An element's sites are numbered in the order in which the structure lists them.", "Wavevectors q are in the reciprocal axes of the conventional cell.", "The values leave out spin–orbit coupling.", "The remaining notes are on the crystal's structure and ground state.", "In our tests on oxides, the gap in r²SCAN with a U missed measured ones by 0.5 eV on average, and was about as often too wide as too narrow.", "r²SCAN+U can choose the wrong magnetic order, or give one to a crystal that really has none.", "With a U, an order of the d orbitals can distort a crystal far more than it really does."], "caution": "Some of these results are doubtful; see the notes after them.", "values": {"conductivity_W_per_m_K": null}, "structure": {"cell": {"a": 5.128, "b": 5.149, "c": 5.522, "alpha": 62.7, "beta": 89.69, "gamma": 60.25}, "sites": [["Mg", "1a", 0, 0, 0], ["Ta", "1a", 0.502, 0.9885, 0.5125], ["V", "1a", 0.2045, 0.5867, 0.6146], ["V", "1a", 0.7043, 0.5929, 0.1075], ["O", "1a", 0.121, 0.0919, 0.3179], ["O", "1a", 0.3077, 0.0791, 0.8108], ["O", "1a", 0.4287, 0.455, 0.3192], ["O", "1a", 0.6128, 0.4913, 0.8163], ["O", "1a", 0.7902, 0.785, 0.3194], ["O", "1a", 0.897, 0.7876, 0.8185]], "relaxed_in": "r²SCAN+U (U = 1 eV on V)", "starting_structure": "a calculated one from the Alexandria database"}, "ground_state": {"method": "r²SCAN+U", "program": "dft", "energy_above_hull_meV_per_atom": 32, "magnetic_order": "antiferromagnetic"}, "notes_on_the_results": {"notes": ["Those differ slightly, which adds to the error of any difference between the runs, and can by itself fail a check.", "The conductivity isn't settled, since the fitted force constants miss the cubic forces by 35.7%, where the limit is 25%. That is a failure of the fit, which in a magnet or a metal can come of the electrons changing their state as the atoms move.", "The solution itself came to 4.10 W/(m K), as a mean over directions. That and the figures below may be far off, and count as no values. The force constants were fitted to the forces in 142 randomly displaced supercells, with Born charges found by perturbation theory with PBEsol+U, on the crystal as relaxed in that, with a U of 2.4 eV on V.", "By direction, the solution came to 4.18 W/(m K) along a, 4.21 along b and 4.19 along c, and its principal values are 3.87, 4.15 and 4.28. The lowest lies 24° from the normal to a and c.", "The heat capacity is 3.56 MJ/(m³ K). In displacements as large as classical thermal motion's, the cubic forces are 25% of the harmonic ones. The strongest bonds set that figure, which says little of a loosely held atom. Over all the modes, most of which carry little heat, the phonons' widths are on average 3.2% of their frequencies. Four-phonon collisions make 6% of the scattering of those that carry the heat.", "Half of the heat is carried by phonons below 61 cm⁻¹, and nine tenths below 203, in a spectrum that reaches 713. Half is carried by free paths of over 31 nm, in modes that hold 0.40% of the heat capacity. Half is carried by phonons that are faster than 3.4 km/s, and half by those that live longer than 8.0 ps. These medians follow whichever modes still carry the heat, so more scattering can raise them.", "By frequency, in steps of 50 cm⁻¹ from zero, the shares of the heat are 31, 50, 7, 2, 4 and 2%, with 5% above 300. By branch, counted from the lowest at each wavevector, the first 6 carry 27, 32, 28, 1, 1 and 1%, and the other 24 together 9%.", "These are the 8 modes with the largest shares of the heat on this mesh of 1,089 wavevectors, each with its number of equivalent wavevectors, its frequency, speed and lifetime, and their joint share: branch 3 at q = (1/11, 1/11, 0), ×2, 50 cm⁻¹, 6.7 km/s, 23 ps, 3.5%; branch 3 at q = (0, 0, 1/9), ×2, 53 cm⁻¹, 6.5 km/s, 22 ps, 3.4%; branch 3 at q = (1/11, 0, 0), ×2, 47 cm⁻¹, 6.4 km/s, 22 ps, 3.0%; branch 3 at q = (0, 1/11, 1/9), ×2, 52 cm⁻¹, 6.5 km/s, 16 ps, 2.5%; branch 2 at q = (1/11, 1/11, 1/9), ×2, 36 cm⁻¹, 3.9 km/s, 45 ps, 2.3%; branch 2 at q = (0, 1/11, 0), ×2, 30 cm⁻¹, 3.8 km/s, 46 ps, 2.1%; branch 1 at q = (1/11, 0, −1/9), ×2, 29 cm⁻¹, 3.4 km/s, 53 ps, 2.0%; branch 1 at q = (0, 1/11, 0), ×2, 27 cm⁻¹, 3.4 km/s, 54 ps, 2.0%. The modes nearest Γ also stand for the longer waves that the mesh misses, so their shares, and those of the lowest frequencies, depend on the mesh.", "It would be 6% higher without four-phonon scattering, the same with one isotope of each element, and the same by relaxation times, which treat every collision as resisting the flow. Tunnelling between modes gives 11% of it, or 0.43 W/(m K), which is left out of the shares of the heat above. Our own correction for the longest sound waves, which phono3py's mesh samples poorly, gives 15% of the conductivity. In grains of 100 nm, whose walls scatter every phonon, it is 2.93 W/(m K), or 71% as much. That includes 0.43 W/(m K) of tunnelling, which was calculated again with the walls' scattering added to the modes' widths. Of the heat in those grains, tunnelling aside, half is carried below 77 cm⁻¹ and nine tenths below 241, and the lowest three branches carry 82%. Tunnelling isn't calculated again for the mean values without four-phonon scattering and with one isotope of each element, but is held at 0.43 W/(m K).", "By the fitted force constants, the lowest optical mode at Γ is 174 cm⁻¹, with 48% of its kinetic energy on V (45% on V1) and 36% on Ta; and the lowest mode of the waves that double the cell, at q = (0, 0, 1/2), is 94 cm⁻¹, moving the atoms mostly along b, with 77% of its kinetic energy on Ta, 12% on V and 10% on O. A mode can be low because its atoms are heavy, so these shares needn't show which atom is held most loosely.", "A separate calculation of its harmonic spectrum, by frozen waves, found no imaginary mode at its own wavevectors.", "The remaining notes are on the crystal's structure and ground state.", "The crystal's relaxation began in space group R3 with 10 atoms in the primitive cell, and didn't keep that symmetry.", "Against the structure on which the magnetic orders were first compared, the lowest one's relaxation strains the crystal by up to 1.1%."]}, "run_times": {"this_property": ["Drawing of randomly displaced supercells: 4 s on 4 vCPUs (AMD EPYC).", "r²SCAN+U single point, 141 runs (spin-polarised): from 18 s (60 atoms, 2×2×2 k-mesh) to 13 min (60 atoms, 3×3×3 k-mesh) on 16 vCPUs, summing to 4.3 h.", "r²SCAN+U single point, 4 runs (spin-polarised): from 5.0 min (80 atoms, 2×2×2 k-mesh) to 29 min (80 atoms, 8 k-points) on 16 vCPUs (Intel Xeon), summing to 64 min.", "r²SCAN+U single point (100 atoms, 2×2×2 k-mesh, spin-polarised): 46 min on 32 vCPUs (Intel Xeon).", "r²SCAN+U single point, with its SCF unconverged (100 atoms, 2×2×2 k-mesh, spin-polarised): 14 min on 16 vCPUs (Intel Xeon).", "PBEsol+U single point, 4 runs (20 atoms, spin-polarised): from 15 s (24 k-points, light settings) to 48 s (48 k-points) on 4 vCPUs (Intel Xeon), summing to 2.0 min.", "PBEsol+U single point (20 atoms, 192 k-points, spin-polarised): 31 s on 16 vCPUs (Intel Xeon).", "PBEsol+U search for the lowest filling of the orbitals, 2 runs (20 atoms, 18 k-points, spin-polarised, light settings): 20 s to 2.2 min each on 4 vCPUs (Intel Xeon).", "PBEsol+U relaxation (20 atoms, 108 k-points, spin-polarised, 6 steps): 58 s on 16 vCPUs (Intel Xeon).", "PBEsol+U single point with band energies, 2 runs (20 atoms, 192 k-points, spin-polarised): 18 s (bands at 60 k-points) and 2.2 min (bands at 304 k-points) on 16 vCPUs.", "PBEsol+U DFPT permittivity and Born charges with their ground state (20 atoms, 108 k-points, further k-points of its own for the field's response, spin-polarised): 2.8 min on 16 vCPUs (Intel Xeon).", "phono3py and FourPhonon, phonon Boltzmann transport with three-phonon scattering and randomly sampled four-phonon processes, after a fit of force constants to given forces (10 atoms, 1,089 three-phonon q-points): 21 min on 16 vCPUs (AMD EPYC).", "Together these used 122 vCPU-hours."]}}